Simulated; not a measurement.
{"formula": "TlHoS2", "space_group": "R-3m", "property": "Seebeck coefficient against doping and temperature", "of": {"carriers": "electrons"}, "method": {"name": "Boltzmann equation at a constant relaxation time, on r²SCAN's bands with spin–orbit coupling and without rVV10", "program": "VASP 6.6.1 and BoltzTraP2 26.3.1", "known_error": "In our only tests with gaps over 1 eV in r²SCAN, on three oxides and TiCoSb, whose gaps reach 2.2 eV, it fell short of all 14 measured coefficients, typically by a third."}, "notes": ["The bands are VASP's, with its own PAW files, since our DFT code can't give spin–orbit coupling with the PAW files that we made to hold 4f in the core. So their gap without the coupling can differ from the ground state's.", "BoltzTraP2 interpolated the bands from 185 k-points that symmetry leaves distinct, and misses further points near the edges by about 1 meV.", "Each mass is that of one parabolic band with as many electrons and the same conductivity or Seebeck coefficient.", "The values without an axis are for grains of all orientations side by side.", "While one sign of carrier conducts, the coefficient depends on how the relaxation time changes with energy, and not on its length. The second set of values has scattering in proportion to the density of states, which in doped crystals missed measurements by more, nearly always falling short, and sometimes had the wrong sign.", "Doping only moves the Fermi level in the static crystal's bands, which is crude at 10²¹ per cm³. Phonon drag and polarons are left out, and whether the crystal can be so doped or so heated isn't calculated.", "The remaining notes are on the crystal's structure and ground state.", "Ho is calculated as trivalent, with its 4f electrons held in the core, so their moment and levels are left out. Its PAW file is pslibrary's, regenerated with an added f projector that was set by agreement with VASP.", "The gap in r²SCAN+rVV10 is typically 20 to 30% too narrow, by our tests.", "With spin–orbit coupling a gap in r²SCAN+rVV10 is usually too narrow, so it needn't be nearer the real one than the gap without.", "The ground state's values with spin–orbit coupling are our DFT code's without it, plus the changes that VASP finds in r²SCAN, since our DFT code can't add it with our PAW files that hold 4f electrons in the core."], "caution": "Some of these results are doubtful; see the notes after them.", "structure": {"cell": {"a": 3.963, "c": 22.383}, "sites": [["Tl", "3a", 0, 0, 0], ["Ho", "3b", 0, 0, 0.5], ["S", "6c", 0, 0, 0.233]], "relaxed_in": "r²SCAN+rVV10", "starting_structure": "a calculated one from the Materials Project"}, "values": {"net_doping_per_cm3": [1e+18, 1e+19, 1e+20, 1e+21], "seebeck_coefficient_microvolt_per_K": {"300 K": [-611, -413, -219, -65], "600 K": [-693, -495, -298, -119], "900 K": [-743, -545, -348, -163]}, "seebeck_coefficient_with_scattering_by_density_of_states_microvolt_per_K": {"300 K": [-572, -375, -187, -43], "600 K": [-652, -454, -258, -77], "900 K": [-692, -495, -297, -108]}, "seebeck_coefficient_by_axis_microvolt_per_K": {"a": {"300 K": [-619, -421, -227, -71], "600 K": [-704, -506, -309, -130], "900 K": [-759, -560, -363, -179]}, "c": {"300 K": [-601, -403, -210, -56], "600 K": [-677, -479, -282, -101], "900 K": [-718, -520, -322, -132]}}, "conductivity_over_relaxation_time_1e18_per_ohm_m_s": {"300 K": [0.026, 0.27, 2.7, 29], "600 K": [0.028, 0.28, 2.8, 28], "900 K": [0.027, 0.27, 2.7, 26]}, "conductivity_over_relaxation_time_by_axis_1e18_per_ohm_m_s": {"a": {"300 K": [0.022, 0.22, 2.2, 27], "600 K": [0.024, 0.24, 2.5, 26], "900 K": [0.025, 0.25, 2.5, 26]}, "c": {"300 K": [0.036, 0.36, 3.6, 33], "600 K": [0.034, 0.34, 3.4, 30], "900 K": [0.03, 0.3, 3.0, 26]}}, "undoped_seebeck_coefficient_microvolt_per_K": {"900 K": 367}, "undoped_seebeck_coefficient_with_scattering_by_density_of_states_microvolt_per_K": {"900 K": 859}, "undoped_seebeck_coefficient_by_axis_microvolt_per_K": {"a": {"900 K": 175}, "c": {"900 K": 539}}, "undoped_conductivity_over_relaxation_time_1e18_per_ohm_m_s": {"900 K": 0.00045}, "undoped_conductivity_over_relaxation_time_by_axis_1e18_per_ohm_m_s": {"a": {"900 K": 0.00032}, "c": {"900 K": 0.00072}}, "undoped_carriers_of_each_sign_per_cm3": {"900 K": 4800000000000000.0}, "fermi_level_above_the_conduction_band_bottom_eV": {"300 K": [-0.12, -0.06, 0.01, 0.15], "600 K": [-0.29, -0.17, -0.04, 0.14], "900 K": [-0.48, -0.3, -0.12, 0.11]}, "conductivity_mass_in_electron_masses": {"300 K": [1.1, 1.1, 1.0, 0.98], "600 K": [1.0, 1.0, 1.0, 1.0], "900 K": [1.0, 1.0, 1.1, 1.1]}, "seebeck_mass_in_electron_masses": {"300 K": [2.5, 2.5, 2.4, 2.2], "600 K": [2.3, 2.3, 2.3, 2.2], "900 K": [2.3, 2.3, 2.3, 2.3]}, "highest_power_factor_over_relaxation_time_1e10_W_per_m_K2_s": {"300 K": 15, "600 K": 40, "900 K": 69}, "doping_at_that_power_factor_per_cm3": {"300 K": 3e+20, "600 K": 7e+20, "900 K": 1e+21}, "seebeck_coefficient_at_that_power_factor_microvolt_per_K": {"300 K": -138, "600 K": -140, "900 K": -163}, "gap_of_these_bands_eV": 1.59}, "ground_state": {"method": "r²SCAN+rVV10", "program": "our DFT code", "energy_above_hull_meV_per_atom": 0, "magnetic_order_without_4f_moments": "none"}, "notes_on_the_results": {"notes": ["The bands have a gap of 1.59 eV, against a gap of 1.71 eV without spin–orbit coupling. The 4f electrons of Ho are held in the core. That leaves out their moments, which would scatter the carriers, and their levels, which may lie in the gap and trap them.", "Within 0.3 eV of their bottom, the conduction bands have minima at the zone-boundary point k = (0, 0.5, 1) (3 valleys). Here k is in the reciprocal axes of the conventional cell. Valleys with a barrier of under 15 meV between them count as one.", "The undoped values hang on the gap, and the coefficient above all on the assumption that electrons and holes have the same relaxation time. At 900 K they hold only for a perfect crystal, since a real one's defects can outnumber so few carriers. At 900 K the coefficient can be tens of μV/K off, since the sums count no state over 18 kT from the Fermi level. At 300 and 600 K the gap is too wide for the sums to give them.", "The highest power factor is sought among the dopings of 10¹⁷ to 10²¹ per cm³ that give the coefficient the carriers' own sign, and leave the Fermi level within 0.5 eV of the gap. At 900 K it is still rising at one of those limits.", "The remaining notes are on the crystal's structure and ground state.", "The ground state's band edges weren't searched for again with spin–orbit coupling, so its gap with that may be too wide."]}, "run_times": {"this_property": ["VASP, r²SCAN single point, 2 runs (4 atoms): 25 s (49 k-points, light settings) and 69 s (242 k-points) on 4 vCPUs (AMD EPYC).", "VASP, r²SCAN single point with band energies (4 atoms, 100 k-points, bands at 138 k-points): 1.7 min on 4 vCPUs (AMD EPYC).", "VASP, r²SCAN+SOC single point with band energies, 4 runs (4 atoms, 100 k-points): from 2.8 min (bands at 3 k-points) to 16 min (bands at 127 k-points) on 4 vCPUs (AMD EPYC), summing to 33 min.", "BoltzTraP2, band interpolation and Boltzmann transport (4 atoms, 5 bands, 185 irreducible k-points): 12 s on 4 vCPUs (Intel Xeon).", "BoltzTraP2, band interpolation and search for valleys (4 atoms, 5 bands, 185 irreducible k-points): 11 s on 4 vCPUs (Intel Xeon).", "Together these used 2.5 vCPU-hours."]}}